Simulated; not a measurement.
{"title": "Selective deposition: HfCl₄ [hafnium tetrachloride] on a layer of the inhibitor aniline on amorphous Ta₂O₅ with 4.7 OH per nm²", "layer": {"each_molecule_binds_by": "aniline + OH* → C₆H₆N* + H₂O", "molecules_in_the_full_cell": 5, "molecules_per_nm2": 3.9, "note": "The layer is taken as given here, whether or not it would form and last at a process's temperature."}, "notation": "A star marks what is bound to the surface, and an inhibitor's group is written as its formula in square brackets.", "series": [{"series": "Selective deposition: HfCl₄ [hafnium tetrachloride] on a layer of aniline on each surface", "what_changes": "the surface"}, {"series": "Selective deposition: each precursor on a layer of aniline on amorphous Ta₂O₅ with 4.7 OH per nm²", "what_changes": "the precursor"}, {"series": "Selective deposition: HfCl₄ [hafnium tetrachloride] on a layer of each inhibitor on amorphous Ta₂O₅ with 4.7 OH per nm²", "what_changes": "the inhibitor"}], "method": {"slab": "The slab was cut from a glass that the learned potential PET-MAD-S 1.6 quenched from the melt, and that r²SCAN+rVV10 relaxed to zero stress. Its lower part is held, and carries three split water molecules. That potential placed the water, and annealed the slab, and r²SCAN+rVV10 then chose among several forms. Learned potentials proposed the layer's packing. For this record DFT relaxed all but the 49 held atoms of the slab's 157 (Ta₂₄C₃₀H₃₇N₅O₆₁), in a periodic cell of 11.13 by 11.42 Å at 92° (1.27 nm²) that is 32.5 Å high. Those atoms and that height are the full layer's.", "dft": "Plane-wave PAW DFT, with a cutoff of 540 eV (around which the plane waves fade out), the Γ point alone, Gaussian smearing of 0.01 eV and a dipole correction. Each gas is one molecule in a box, at the same cutoff. Structures were converged on r²SCAN+rVV10's own forces, to 0.05 eV/Å, or at worst 0.1, unless a doubt says otherwise, by our optimiser, in which a learned potential only chooses the next point. Each energy is then a single point with a search for lower electronic states, magnetic ones included. The values in HSE06-D3(BJ), optB88-vdW, rev-vdW-DF2 and ωB97M-V are such single points on r²SCAN+rVV10's structures, and not those methods' own minima or saddles.", "search": "The structures were proposed by the potential PET-MAD (PET-MAD-S 1.6, learned from r²SCAN without spin), with D3(BJ) added. For binding, the whole precursor was dropped on the layer from up to 32 starts, and the lowest were briefly annealed with the layer. A reaction's own start counts as bound too, unless the potential's way in to it has a hump that would hinder it. A lower start behind such a hump is noted, or listed as a reaction if it binds by over 1.8 eV. Each search's energies count from the lowest, in DFT, of a few forms of the layer alone, among them any lower one that it had itself made. These reactions were searched, unless a note says otherwise: the sort that is fastest on the clean face and up to two others, at the roomiest places that the layer leaves, and the likeliest of a few sorts of attack on the inhibitor. For each, the precursor was lowered into the layer from up to 32 starts, held with its bonds half made, and annealed. The lowest structures were climbed to saddles, or scanned along those bonds. Where the top was low, the precursor was also drawn back out by stages, to look for a higher point on its way in. DFT then converged the best path's top and its products, but didn't follow the path between them. A saddle has a negative curvature in DFT along the reacting bonds, and may have soft unstable motions besides. Where none was reached, the top is a structure that springs held, without the springs' energy, which can lie above or below the true saddle. Where the way in has a top too, the values are for the one whose free energy at 500 K is estimated to be higher, and each rate takes whichever is higher by its own method and temperature. A second learned potential also annealed some of the best structures, and its structure is used where DFT found that clearly lower. A lower pose or path, or another reaction altogether, may exist.", "states": "All of these are r²SCAN+rVV10's, unless a key names another method. An atom's number is its place in the cell, and a bonded neighbour is any atom within about 1.3 times the sum of the covalent radii, which at a saddle can be a mere contact. Energies count from the surface before the step, with any arriving gas far away. A slab's gap and edges are those of the whole thin slab at its k-points, surface states and underside included, so they aren't the material's own. The dipole is the whole cell's, and is positive where its positive end is on top. The room above a site is the mean distance to the inhibitors' nearest heavy atom from points 1.5, 3 and 4.5 Å above it, each counted up to 6 Å. Positions are those of the precursor and the atoms that hold it, with the vacuum along +z.", "rates": "Rates are by transition-state theory, from each named method's energies on r²SCAN+rVV10's structures, with a value for each temperature. The spread is the range of the methods' logarithms. rev-vdW-DF2 and optB88-vdW are close kin, so their agreement shows little. Gases are ideal, with their translation, rigid rotation, symmetry number and spin. Calculated vibrations are r²SCAN+rVV10's harmonic ones, of the whole molecule and of the surface's light atoms that it engages. A small imaginary one counts as real, and any under 50 cm⁻¹ is raised to that. Estimated vibrations come from a rule of ours, which turns a gas's rigid motions into soft vibrations and is fitted to calculated ones, so their prefactors are only typical ones. On 919 calculated states, most of them outside that fit, it misses the free energy's thermal part by 12% on average (about 13-fold in a rate at 280 °C), and by far more with bulky ligands, so it's shifted to match a like calculated state where there is one. Every site is taken to cover 0.2 nm², to match the calculated one, to ignore its neighbours and to trap each molecule that strikes it while it's empty. Desorption follows from that by detailed balance. “At once” marks a constant over kT/h, about 10¹³ s⁻¹, where this theory fails and no spread is given. A reaction's rate is how fast an unreacted site is converted for good, if that were its only reaction. A product can fall back until its by-product leaves, or until a further step uses it up, which is assumed to take a second. Only the time that a site spends unreacted is counted, so a rate can exceed that step's. The rate includes the wait for a molecule, so it can't exceed the collisions, and methods that all reach that limit may still differ on the barrier. Tunnelling, other conformers and a weakly bound molecule's free gliding are left out, so the spread isn't the whole error. These are single steps on an ideal face, and not rates of growth."}, "known_errors": ["This method's transition states missed our check against measurements: r²SCAN+rVV10 put 18 of 19, mostly of small molecules on silicon and metals, lower against the gas than experiments do, and was off by 0.38 eV on average (76% of their mean size, or 3.7 decades in a rate at 250 °C), and rev-vdW-DF2 by 0.30 eV (59%). A second check judged r²SCAN+rVV10's mean errors by pass marks that we fixed beforehand. Its measurements are mostly of small molecules, and its desorptions mostly of weakly bound ones, near 200 K. The 55 free-energy barriers to desorption from metals were 22% off, mostly too high, which passes, but is no better than guessing one value for all (rev-vdW-DF2 was 30% off, mostly too low, and misses). Without Au and Ag r²SCAN+rVV10's error is 32%, which would miss. The 31 on bare oxides and graphite were 18% off, which passes (rev-vdW-DF2 was 29% off, and misses). The 20 prefactors of desorption were 1.5 decades off, mostly too high, which only just passes, but is no better than guessing one value for all. The 16 free-energy barriers to a first reaction on metals were 26% off, mostly too low, which misses (rev-vdW-DF2 was 26% off, mostly too low, and misses). The 14 free-energy barriers to a layer's decomposition on metals were 51% off, mostly too high, which misses, and is no better than guessing one value for all (rev-vdW-DF2 was 50% off, and misses). The worst was four times too high, in a perfect layer that left its fragments no free site, and 3 more layers gave no value. The 10 chances that a precursor reacts at a collision were 4.2 decades off, too high in 8, which misses, and is no better than guessing one value for all (rev-vdW-DF2 was 4.0 decades off, too high in 8, and misses). About half of those references are our estimates from the dose that saturates a face, whereas the calculation is for its best site. The 12 chances that H₂ or CH₄ reacts at a collision with a metal were 1.6 decades off, too high in 12, which passes (rev-vdW-DF2 was 1.0 decades off, too high in 10, and passes). The 43 full layers' densities were 27% off, which misses. On metals the outcome was right for 42 of 43 molecules that react on heating, and 18 of 27 that leave whole, which misses. Another 5 of its slowest cases hadn't ended. No rate was checked for a precursor of Mo, Ru or Hf, on a native oxide, or for any precursor on a layer.", "The layer is one packing in a small periodic cell, on an ideal slab, and a missing molecule repeats in every cell. A real layer has a range of gaps, and boundaries and dirt, and can spread aside to make room. A co-reactant can also change it, as by hydrolysing a silane's remaining ligands. So these numbers don't say whether a real film grows. No barrier in a layer has been checked against a measurement.", "Forty cases on layers were searched again, from another seed and with twice the effort. In r²SCAN+rVV10, 76 bound states moved by 0.06 eV on average (5% of the binding), and three were lower by 0.2 to 0.9 eV. 126 reactions' tops moved by 0.15 eV (13% of their mean distance from the gas's level): 12 were lower by 0.2 to 1.3 eV, and 14 higher by 0.2 to 1.0. So the fastest rate at 250 °C moved over a hundredfold on 17 of 75 faces. Both searches share their potentials and their rules for sites, and can miss the same path.", "Outside the rates, energies are electronic ones, extrapolated to no smearing, with no zero-point, thermal or entropy terms and no spin–orbit coupling. They hold for this slab and coverage, and the slab's size wasn't varied for this case.", "These are calculated steps on ideal slabs, and no forecast of whether or where a film grows, even where the methods agree. A rule that we built on such steps called 22 of 50 published cases of selective deposition rightly (44%), where always saying “no selectivity” gets 25.", "The Ta₂O₅ slab isn't in its lowest form. The values here count from the slab as it was prepared, unless they say otherwise."], "doubts": ["This is one patch of 1.3 nm² of one glass, whose sites differ from each other and from other patches'."], "on_the_full_layer": {"the_layer_alone": {"room_above_the_roomiest_site_Å": 3.3, "gap_eV": {"r²SCAN+rVV10": 1.63, "HSE06-D3(BJ)": 2.3}, "band_edges_from_the_vacuum_eV": {"r²SCAN+rVV10": {"highest_filled": -4.81, "lowest_empty": -3.19}, "HSE06-D3(BJ)": {"highest_filled": -5.17, "lowest_empty": -2.87}}, "dipole_e_Å": 0.25}, "binding": {"value": {"quantity": "adsorption energy of the whole precursor, which is negative where it binds", "eV": {"r²SCAN+rVV10": -0.62, "HSE06-D3(BJ)": -0.73, "optB88-vdW": -0.7, "rev-vdW-DF2": -0.51, "ωB97M-V": -0.67}, "agreement": "The slab's 5 methods with dispersion agree on the sign, and span 0.22 eV, or 35% of r²SCAN+rVV10's value."}, "held_by": "bonding of its Hf to an inhibitor's C", "shortest_distances_Å": {"its Hf to an inhibitor's C": 2.81}, "height_of_its_Hf_above_the_undisturbed_layer's_highest_heavy_atom_Å": -0.2, "bader_charge_of_the_bound_molecule_e": -0.07}, "reactions": [{"sort": "an attack at the inhibitor's own N–H", "equation": "[C₆H₅N]H* + HfCl₄ → [C₆H₅N]HfCl₃* + HCl", "outcome": "DFT converged a saddle, which in the learned potential leads from the whole precursor to the products. On the way in between the inhibitors, the potential found no hump that lay above both its own top of the reaction and a level 1.1 eV under the gas.", "values": [{"quantity": "energy of the saddle, from the layer and the gas apart", "eV": {"r²SCAN+rVV10": 1.35, "HSE06-D3(BJ)": 1.29, "optB88-vdW": 1.27, "rev-vdW-DF2": 1.55, "ωB97M-V": 1.2}, "agreement": "The slab's 5 methods with dispersion agree on the sign, and span 0.35 eV, or 26% of r²SCAN+rVV10's value."}, {"quantity": "barrier, from the bound precursor to the saddle", "eV": {"r²SCAN+rVV10": 1.97, "HSE06-D3(BJ)": 2.02, "optB88-vdW": 1.97, "rev-vdW-DF2": 2.06, "ωB97M-V": 1.87}, "agreement": "The slab's 5 methods with dispersion span 0.19 eV, or 10% of r²SCAN+rVV10's value."}, {"quantity": "reaction energy with all the products on the surface, from the layer and the gas apart", "eV": {"r²SCAN+rVV10": 1.09, "HSE06-D3(BJ)": 1.02, "optB88-vdW": 1.0, "rev-vdW-DF2": 1.29, "ωB97M-V": 0.98}, "agreement": "The slab's 5 methods with dispersion agree on the sign, and span 0.31 eV, or 28% of r²SCAN+rVV10's value."}, {"quantity": "reaction energy with its last product in the gas, from the layer and the gas apart", "eV": {"r²SCAN+rVV10": 1.18, "HSE06-D3(BJ)": 1.05, "optB88-vdW": 1.05, "rev-vdW-DF2": 1.23, "ωB97M-V": 1.02}, "agreement": "The slab's 5 methods with dispersion agree on the sign, and span 0.21 eV, or 18% of r²SCAN+rVV10's value."}], "states": [{"state": "the reaction's top", "energy_eV": 1.35, "lengths_Å": {"H126–Cl159": 1.33, "Hf158–N119": 2.1, "N119–H126": 1.96, "Hf158–Cl159": 2.71}, "height_of_its_Hf_above_the_undisturbed_layer's_highest_heavy_atom_Å": -2.3, "bonded_neighbours_Å": {"N119": "C120 1.42, Ta72 2.01, Hf158 2.10", "H126": "Cl159 1.33", "Hf158": "N119 2.10, Cl162 2.32, Cl161 2.34, Cl160 2.41, Cl159 2.71, C120 2.58", "Cl159": "H126 1.33, Hf158 2.71"}, "bader_charges_e": {"N119": -1.45, "H126": 0.39, "Hf158": 2.4, "Cl159": -0.38}, "gap_eV": {"r²SCAN+rVV10": 1.69, "HSE06-D3(BJ)": 2.36}, "dipole_e_Å": 0.31}, {"state": "the products on the surface", "energy_eV": 1.09, "lengths_Å": {"H126–Cl159": 1.33, "Hf158–N119": 2.06, "N119–H126": 3.97, "Hf158–Cl159": 2.77}, "height_of_its_Hf_above_the_undisturbed_layer's_highest_heavy_atom_Å": -2.3, "bonded_neighbours_Å": {"N119": "C120 1.41, Ta72 1.99, Hf158 2.06", "H126": "Cl159 1.33", "Hf158": "N119 2.06, Cl162 2.33, Cl161 2.34, Cl160 2.42, Cl159 2.77, C120 2.53", "Cl159": "H126 1.33, Hf158 2.77"}, "bader_charges_e": {"N119": -1.44, "H126": 0.37, "Hf158": 2.4, "Cl159": -0.39}, "gap_eV": {"r²SCAN+rVV10": 1.63, "HSE06-D3(BJ)": 2.3}, "dipole_e_Å": 0.48}, {"state": "the surface without what leaves", "energy_eV": 1.18, "lengths_Å": {"Hf158–N119": 2.06}, "height_of_its_Hf_above_the_undisturbed_layer's_highest_heavy_atom_Å": -2.8, "bonded_neighbours_Å": {"N119": "C120 1.41, Ta72 2.01, Hf158 2.06", "Hf158": "N119 2.06, Cl161 2.33, Cl162 2.34, Cl160 2.35, C120 2.47, C121 2.75"}, "bader_charges_e": {"N119": -1.44, "Hf158": 2.38}, "gap_eV": {"r²SCAN+rVV10": 1.63, "HSE06-D3(BJ)": 2.29}, "dipole_e_Å": 0.4}], "positions_Å": {"the reaction's top": "Ta72 7.99 3.86 16.06; N119 7.53 4.48 17.92; C120 7.13 5.75 18.39; H126 6.64 3.42 19.30; Hf158 9.10 4.37 19.31; Cl159 6.99 3.24 20.58; Cl160 10.44 4.45 17.31; Cl161 9.59 5.87 21.03; Cl162 10.21 2.47 20.05"}}], "not_searched": ["The layer leaves no site for exchange of its Cl with the face's O–H.", "The clean face's reaction HfCl₄ → HfCl₃* + Cl* wasn't searched here."], "rates": {"celsius": [150, 250, 350], "gas_pressure_Pa": 10, "log10_collisions_with_a_site_per_second": [4.2, 4.1, 4.1], "the_whole_molecule": {"vibrations": "estimated", "entropy_of_adsorption_J_per_mol_K_at_250_C_and_1_bar": -183, "desorption": {"log10_prefactor_per_second_at_250_C": 17.5, "arrhenius_activation_energy_eV_at_250_C": {"r²SCAN+rVV10": 0.62, "rev-vdW-DF2": 0.51, "optB88-vdW": 0.7, "HSE06-D3(BJ)": 0.73, "ωB97M-V": 0.68}, "log10_rate_constant_per_second": {"r²SCAN+rVV10": [10.0, 11.5, 12.4], "rev-vdW-DF2": [11.4, 12.6, "at once"], "optB88-vdW": [9.1, 10.7, 11.8], "HSE06-D3(BJ)": [8.7, 10.4, 11.5], "ωB97M-V": [9.4, 11.0, 12.0], "spread": [2.7, 2.2, null]}}, "log10_share_of_sites_taken_if_it_did_not_react": {"r²SCAN+rVV10": [-5.9, -7.4, -8.4], "rev-vdW-DF2": [-7.2, -8.4, -9.3], "optB88-vdW": [-4.9, -6.6, -7.7], "HSE06-D3(BJ)": [-4.5, -6.3, -7.4], "ωB97M-V": [-5.2, -6.8, -7.9], "spread": [2.7, 2.1, 1.9]}}, "reactions": [{"equation": "[C₆H₅N]H* + HfCl₄ → [C₆H₅N]HfCl₃* + HCl, where the inhibitor's group is in square brackets", "vibrations": "estimated", "over_its_transition_state_from_the_bound_molecule": {"log10_prefactor_per_second_at_250_C": 13.1, "arrhenius_activation_energy_eV_at_250_C": {"r²SCAN+rVV10": 1.96, "rev-vdW-DF2": 2.05, "optB88-vdW": 1.96, "HSE06-D3(BJ)": 2.01, "ωB97M-V": 1.86}, "log10_rate_constant_per_second": {"r²SCAN+rVV10": [-10.2, -5.8, -2.7], "rev-vdW-DF2": [-11.3, -6.6, -3.5], "optB88-vdW": [-10.2, -5.8, -2.7], "HSE06-D3(BJ)": [-10.8, -6.3, -3.2], "ωB97M-V": [-9.1, -4.8, -1.9], "spread": [2.2, 1.8, 1.6]}}, "log10_reverse_rate_constant_per_second": {"r²SCAN+rVV10": [9.7, 10.3, 10.8], "rev-vdW-DF2": [9.5, 10.2, 10.7], "optB88-vdW": [9.5, 10.2, 10.7], "HSE06-D3(BJ)": [9.6, 10.2, 10.7], "ωB97M-V": [10.1, 10.6, 11.0], "spread": [0.6, 0.4, 0.3]}, "desorption_of_its_by_product": "at once", "log10_chance_that_a_colliding_molecule_reacts_before_it_leaves": {"r²SCAN+rVV10": [-20.3, -17.3, -15.2], "rev-vdW-DF2": [-22.7, -19.2, -16.8], "optB88-vdW": [-19.3, -16.5, -14.5], "HSE06-D3(BJ)": [-19.5, -16.7, -14.7], "ωB97M-V": [-18.5, -15.8, -13.9], "spread": [4.2, 3.4, 2.9]}, "log10_rate_per_site_per_second": {"r²SCAN+rVV10": [-16.1, -13.1, -11.1], "rev-vdW-DF2": [-18.5, -15.1, -12.7], "optB88-vdW": [-15.2, -12.4, -10.4], "HSE06-D3(BJ)": [-15.4, -12.6, -10.6], "ωB97M-V": [-14.3, -11.7, -9.9], "spread": [4.2, 3.4, 2.8]}}]}}, "on_the_layer_with_one_molecule_missing": {"the_layer_alone": {"room_above_the_roomiest_site_Å": 3.1, "gap_eV": {"r²SCAN+rVV10": 1.69, "HSE06-D3(BJ)": 2.37}, "band_edges_from_the_vacuum_eV": {"r²SCAN+rVV10": {"highest_filled": -4.84, "lowest_empty": -3.15}, "HSE06-D3(BJ)": {"highest_filled": -5.21, "lowest_empty": -2.83}}, "dipole_e_Å": 0.25}, "binding": {"value": {"quantity": "adsorption energy of the whole precursor, which is negative where it binds", "eV": {"r²SCAN+rVV10": -1.14, "HSE06-D3(BJ)": -1.25, "optB88-vdW": -1.13, "rev-vdW-DF2": -0.85, "ωB97M-V": -1.31}, "agreement": "The slab's 5 methods with dispersion agree on the sign, and span 0.46 eV, or 40% of r²SCAN+rVV10's value."}, "held_by": "bonding of its Hf to the face's O", "shortest_distances_Å": {"its Hf to the face's O": 2.27}, "height_of_its_Hf_above_the_undisturbed_layer's_highest_heavy_atom_Å": -0.7, "bader_charge_of_the_bound_molecule_e": -0.11}, "reactions": [{"sort": "exchange of its Cl with the face's O–H", "equation": "O–H* + HfCl₄ → O–HfCl₃* + HCl", "outcome": "DFT converged a saddle, which in the learned potential leads from the whole precursor to the products. On the way in between the inhibitors, the potential found no hump that lay above both its own top of the reaction and a level 1.1 eV under the gas.", "values": [{"quantity": "energy of the saddle, from the layer and the gas apart", "eV": {"r²SCAN+rVV10": -0.27, "HSE06-D3(BJ)": -0.32, "optB88-vdW": -0.3, "rev-vdW-DF2": -0.05, "ωB97M-V": -0.29}, "agreement": "The slab's 5 methods with dispersion agree on the sign, and span 0.27 eV, or 100% of r²SCAN+rVV10's value."}, {"quantity": "barrier, from the bound precursor to the saddle", "eV": {"r²SCAN+rVV10": 0.87, "HSE06-D3(BJ)": 0.94, "optB88-vdW": 0.84, "rev-vdW-DF2": 0.8, "ωB97M-V": 1.02}, "agreement": "The slab's 5 methods with dispersion span 0.22 eV, or 25% of r²SCAN+rVV10's value."}, {"quantity": "that top less the same reaction's on the clean face, each from its own reactants apart, in its own cell and at its own best site, which needn't be the same one", "eV": {"r²SCAN+rVV10": 1.11, "HSE06-D3(BJ)": 1.24, "optB88-vdW": 1.04, "rev-vdW-DF2": 1.08, "ωB97M-V": 1.08}, "agreement": "The slab's 5 methods with dispersion agree on the sign, and span 0.20 eV, or 18% of r²SCAN+rVV10's value."}, {"quantity": "reaction energy with all the products on the surface, from the layer and the gas apart", "eV": {"r²SCAN+rVV10": -0.67, "HSE06-D3(BJ)": -0.77, "optB88-vdW": -0.72, "rev-vdW-DF2": -0.46, "ωB97M-V": -0.8}, "agreement": "The slab's 5 methods with dispersion agree on the sign, and span 0.34 eV, or 51% of r²SCAN+rVV10's value."}, {"quantity": "reaction energy with its last product in the gas, from the layer and the gas apart", "eV": {"r²SCAN+rVV10": -0.47, "HSE06-D3(BJ)": -0.6, "optB88-vdW": -0.54, "rev-vdW-DF2": -0.34, "ωB97M-V": -0.6}, "agreement": "The slab's 5 methods with dispersion agree on the sign, and span 0.26 eV, or 55% of r²SCAN+rVV10's value."}], "states": [{"state": "the reaction's top", "energy_eV": -0.27, "lengths_Å": {"H93–Cl148": 1.43, "Hf147–O92": 2.04, "O92–H93": 1.35, "Hf147–Cl148": 3.12}, "height_of_its_Hf_above_the_undisturbed_layer's_highest_heavy_atom_Å": -0.7, "bonded_neighbours_Å": {"O92": "Ta77 1.92, Hf147 2.04", "H93": "Cl148 1.43", "Hf147": "O92 2.04, Cl149 2.30, Cl151 2.35, Cl150 2.35, Cl148 3.12, C114 2.69", "Cl148": "H93 1.43, Hf147 3.12"}, "bader_charges_e": {"O92": -1.25, "H93": 0.47, "Hf147": 2.47, "Cl148": -0.54}, "gap_eV": {"r²SCAN+rVV10": 1.5, "HSE06-D3(BJ)": 2.15}, "dipole_e_Å": -0.26}, {"state": "the products on the surface", "energy_eV": -0.67, "lengths_Å": {"H93–Cl148": 1.31, "Hf147–O92": 1.93, "O92–H93": 4.58, "Hf147–Cl148": 4.16}, "height_of_its_Hf_above_the_undisturbed_layer's_highest_heavy_atom_Å": -0.7, "bonded_neighbours_Å": {"O92": "Ta77 1.89, Hf147 1.93", "H93": "Cl148 1.31", "Hf147": "O92 1.93, Cl149 2.32, Cl151 2.37, Cl150 2.37, C114 2.65", "Cl148": "H93 1.31"}, "bader_charges_e": {"O92": -1.22, "H93": 0.35, "Hf147": 2.47, "Cl148": -0.39}, "gap_eV": {"r²SCAN+rVV10": 1.54, "HSE06-D3(BJ)": 2.2}, "dipole_e_Å": -0.08}, {"state": "the surface without what leaves", "energy_eV": -0.47, "lengths_Å": {"Hf147–O92": 1.92}, "height_of_its_Hf_above_the_undisturbed_layer's_highest_heavy_atom_Å": -0.7, "bonded_neighbours_Å": {"O92": "Ta77 1.90, Hf147 1.92", "Hf147": "O92 1.92, Cl149 2.33, Cl150 2.34, Cl151 2.37, C114 2.77"}, "bader_charges_e": {"O92": -1.22, "Hf147": 2.47}, "gap_eV": {"r²SCAN+rVV10": 1.61, "HSE06-D3(BJ)": 2.28}, "dipole_e_Å": -0.12}], "positions_Å": {"the reaction's top": "Ta77 6.57 0.36 16.00; O92 6.13 -0.19 17.79; H93 6.82 -1.23 18.30; C114 4.00 -2.06 19.40; Hf147 5.40 0.23 19.65; Cl148 7.40 -2.13 19.26; Cl149 3.52 1.48 19.23; Cl150 6.89 2.03 19.87; Cl151 5.61 -0.43 21.90"}}, {"sort": "an attack at the N that anchors the inhibitor, with a ligand going to the face's Ta", "equation": "[C₆H₆N]* + HfCl₄ → Cl* + [C₆H₆N]HfCl₃"}], "not_searched": ["The clean face's reaction HfCl₄ → HfCl₃* + Cl* wasn't searched here."], "rates": {"celsius": [150, 250, 350], "gas_pressure_Pa": 10, "log10_collisions_with_a_site_per_second": [4.2, 4.1, 4.1], "the_whole_molecule": {"vibrations": "estimated", "entropy_of_adsorption_J_per_mol_K_at_250_C_and_1_bar": -189, "desorption": {"log10_prefactor_per_second_at_250_C": 17.8, "arrhenius_activation_energy_eV_at_250_C": {"r²SCAN+rVV10": 1.14, "rev-vdW-DF2": 0.85, "optB88-vdW": 1.13, "HSE06-D3(BJ)": 1.25, "ωB97M-V": 1.31}, "log10_rate_constant_per_second": {"r²SCAN+rVV10": [4.2, 6.8, 8.5], "rev-vdW-DF2": [7.6, 9.5, 10.9], "optB88-vdW": [4.2, 6.8, 8.6], "HSE06-D3(BJ)": [2.8, 5.7, 7.6], "ωB97M-V": [2.1, 5.1, 7.1], "spread": [5.5, 4.4, 3.8]}}, "log10_share_of_sites_taken_if_it_did_not_react": {"r²SCAN+rVV10": [-0.3, -2.7, -4.5], "rev-vdW-DF2": [-3.4, -5.4, -6.8], "optB88-vdW": [-0.4, -2.7, -4.5], "HSE06-D3(BJ)": [0.0, -1.6, -3.5], "ωB97M-V": [0.0, -1.1, -3.1], "spread": [3.4, 4.3, 3.7]}}, "reactions": [{"equation": "O–H* + HfCl₄ → O–HfCl₃* + HCl", "vibrations": "calculated and estimated", "over_its_transition_state_from_the_bound_molecule": {"log10_prefactor_per_second_at_250_C": 13.1, "arrhenius_activation_energy_eV_at_250_C": {"r²SCAN+rVV10": 0.86, "rev-vdW-DF2": 0.79, "optB88-vdW": 0.83, "HSE06-D3(BJ)": 0.93, "ωB97M-V": 1.01}, "log10_rate_constant_per_second": {"r²SCAN+rVV10": [2.9, 4.8, 6.2], "rev-vdW-DF2": [3.7, 5.5, 6.7], "optB88-vdW": [3.3, 5.1, 6.4], "HSE06-D3(BJ)": [2.1, 4.2, 5.6], "ωB97M-V": [1.1, 3.4, 4.9], "spread": [2.6, 2.1, 1.8]}}, "log10_reverse_rate_constant_per_second": {"r²SCAN+rVV10": [7.6, 8.6, 9.3], "rev-vdW-DF2": [7.6, 8.6, 9.3], "optB88-vdW": [7.3, 8.3, 9.1], "HSE06-D3(BJ)": [7.0, 8.1, 8.8], "ωB97M-V": [6.3, 7.6, 8.4], "spread": [1.3, 1.0, 0.9]}, "desorption_of_its_by_product": "at once", "log10_chance_that_a_colliding_molecule_reacts_before_it_leaves": {"r²SCAN+rVV10": [-1.3, -2.0, -2.4], "rev-vdW-DF2": [-3.9, -4.1, -4.1], "optB88-vdW": [-1.0, -1.7, -2.2], "HSE06-D3(BJ)": [-0.8, -1.5, -2.0], "ωB97M-V": [-1.1, -1.8, -2.2], "spread": [3.1, 2.6, 2.1]}, "log10_rate_per_site_per_second_if_it_were_the_only_reaction": {"r²SCAN+rVV10": [2.5, 2.1, 1.7], "rev-vdW-DF2": [0.3, 0.1, -0.1], "optB88-vdW": [2.9, 2.4, 1.9], "HSE06-D3(BJ)": [2.1, 2.6, 2.1], "ωB97M-V": [1.1, 2.3, 1.9], "spread": [2.6, 2.5, 2.2]}}, {"equation": "[C₆H₆N]* + HfCl₄ → Cl* + [C₆H₆N]HfCl₃, where the inhibitor's group is in square brackets", "note": "Its energy rises all the way to its products, with no transition state. By r²SCAN+rVV10 at 150 °C its product mostly falls back, so its rate rests on the assumed further step, and would be higher if that is quicker.", "vibrations": "estimated", "log10_rate_per_site_per_second_if_it_were_the_only_reaction": {"r²SCAN+rVV10": [-3.0, -1.5, -0.4], "rev-vdW-DF2": [-2.3, -0.8, 0.1], "optB88-vdW": [-2.8, -2.4, -1.2], "HSE06-D3(BJ)": [-3.2, -2.5, -1.2], "ωB97M-V": [-2.7, -2.3, -1.1], "spread": [0.9, 1.7, 1.3]}}]}}, "run_times": ["annealing of the layer with the learned potential PET-MAD and D3(BJ), 2 runs (146 to 157 atoms): 630 to 980 s each on 16 vCPUs (AMD EPYC).", "search for the precursor's poses on the layer with the learned potential PET-MAD and D3(BJ), 2 runs (151 to 162 atoms): 635 to 900 s each on 16 vCPUs (AMD EPYC).", "search for the precursor's reaction in the layer with the learned potential PET-MAD and D3(BJ), 3 runs (151 to 162 atoms): 1,974 to 3,931 s each on 16 vCPUs (AMD EPYC).", "r²SCAN+rVV10 relaxation of a molecule in the DFT code, with the learned potential PET-MAD choosing the steps, 3 runs (2 to 17 atoms): 15 to 84 s each on 8 vCPUs (AMD EPYC, Intel Xeon).", "r²SCAN+rVV10 single point of a molecule in the DFT code, with a search for lower electronic states, 3 runs (2 to 17 atoms): 16 to 135 s each on 8 vCPUs (AMD EPYC).", "r²SCAN+rVV10 relaxation, with the learned potential PET-MAD choosing the steps, 18 runs (134 to 162 atoms): 38 to 272 s each on 16 vCPUs (AMD EPYC, Intel Xeon).", "anneals by molecular dynamics, and relaxations with a learned potential, and not DFT, 5 runs (151 to 162 atoms): 143 to 188 s each on one shared H100.", "r²SCAN+rVV10 single point, with a search for lower electronic states, 13 runs (134 to 162 atoms): 265 to 445 s each on 16 vCPUs (AMD EPYC, Intel Xeon).", "r²SCAN+rVV10 search for a saddle in the DFT code, with the learned potential PET-MAD choosing the steps, 2 runs (151 to 162 atoms): 185 to 187 s each on 16 vCPUs (AMD EPYC, Intel Xeon).", "rev-vdW-DF2 single point, with a search for lower electronic states, 2 runs (146 to 157 atoms): 84 to 85 s each on 16 vCPUs (AMD EPYC, Intel Xeon).", "optB88-vdW single point, with a search for lower electronic states, 2 runs (146 to 157 atoms): 66 to 76 s each on 16 vCPUs (AMD EPYC).", "HSE06-D3(BJ) single point, with a search for lower electronic states, 2 runs (146 to 157 atoms): 21 to 22 s each on one H200.", "ωB97M-V single point, with a search for lower electronic states, 2 runs (146 to 157 atoms): 50 to 57 s each on one H100.", "rev-vdW-DF2 single point of a molecule in the DFT code, with a search for lower electronic states, 3 runs (2 to 17 atoms): 15 to 60 s each on 8 vCPUs (AMD EPYC).", "optB88-vdW single point of a molecule in the DFT code, with a search for lower electronic states, 3 runs (2 to 17 atoms): 11 to 53 s each on 8 vCPUs (AMD EPYC, Intel Xeon).", "HSE06-D3(BJ) single point of a molecule in the DFT code, with a search for lower electronic states, 2 runs (2 to 5 atoms): 14 to 31 s each on 8 vCPUs (AMD EPYC).", "ωB97M-V single point of a molecule in the DFT code, with a search for lower electronic states, 2 runs (2 to 5 atoms): 35 to 54 s each on 8 vCPUs (AMD EPYC).", "rev-vdW-DF2 single points on 4 structures in the DFT code, with a search for lower electronic states (162 atoms): 488 s on 16 vCPUs (AMD EPYC).", "optB88-vdW single points on 4 structures in the DFT code, with a search for lower electronic states (162 atoms): 366 s on 16 vCPUs (AMD EPYC).", "HSE06-D3(BJ) single points on 4 structures in the DFT code, with a search for lower electronic states (162 atoms): 85 s on one H200.", "ωB97M-V single points on 4 structures in the DFT code, with a search for lower electronic states (162 atoms): 229 s on one H200.", "r²SCAN+rVV10 held relaxation, with the learned potential PET-MAD choosing the steps (151 atoms): 111 s on 16 vCPUs (AMD EPYC).", "HSE06-D3(BJ) single point of a molecule in the DFT code, with a search for lower electronic states (17 atoms): 12 s on one H200.", "ωB97M-V single point of a molecule in the DFT code, with a search for lower electronic states (17 atoms): 18 s on one H200.", "rev-vdW-DF2 single points on 7 structures in the DFT code, with a search for lower electronic states (151 atoms): 513 s on 16 vCPUs (AMD EPYC).", "optB88-vdW single points on 7 structures in the DFT code, with a search for lower electronic states (151 atoms): 618 s on 16 vCPUs (Intel Xeon).", "HSE06-D3(BJ) single points on 7 structures in the DFT code, with a search for lower electronic states (151 atoms): 175 s on one H200.", "ωB97M-V single points on 7 structures in the DFT code, with a search for lower electronic states (151 atoms): 295 s on one H200.", "r²SCAN+rVV10 force constants by finite differences in the DFT code, 2 runs (146 to 151 atoms): 853 to 901 s each on 16 vCPUs (AMD EPYC, Intel Xeon).", "r²SCAN+rVV10 force constants by finite differences in the DFT code (5 atoms): 127 s on 8 vCPUs (AMD EPYC)."]}